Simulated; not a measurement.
{"formula": "C30H24N4", "space_group": "P-1", "property": "refractive index and optical absorption", "method": {"name": "r²SCAN+rVV10 by independent particles, moved to HSE06's gap, without excitons, local fields, phonons or spin–orbit coupling", "program": "dft", "known_error": "In our tests on three crystals of molecules or rare-gas atoms the refractive index was 6 to 9% too high, partly because their relaxed cells are denser than the measured ones."}, "notes": ["The onsets rest on HSE06's gap, which is too narrow in such crystals, and leave out excitons, which lower a real edge and so take back much of that error, or reverse it. In our two tests, that gap lay 0.3 and 0.4 eV above the measured edge of absorption.", "Coordinates of k are in the reciprocal axes of the conventional cell."], "caution": "Some of these results are doubtful; see the notes after them.", "structure": {"cell": {"a": 5.182, "b": 10.574, "c": 11.271, "alpha": 65.96, "beta": 77.13, "gamma": 80.7}, "sites": [["C", "2i", 0.053, 0.2041, 0.2969], ["C", "2i", 0.052, 0.1156, 0.2302], ["C", "2i", 0.0903, 0.5343, 0.3653], ["C", "2i", 0.129, 0.9816, 0.7241], ["C", "2i", 0.1507, 0.4024, 0.5926], ["C", "2i", 0.1272, 0.8055, 0.5914], ["C", "2i", 0.2373, 0.4385, 0.4568], ["C", "2i", 0.2781, 0.3983, 0.8455], ["C", "2i", 0.322, 0.9938, 0.6097], ["C", "2i", 0.3209, 0.904, 0.542], ["C", "2i", 0.3702, 0.2977, 0.7913], ["C", "2i", 0.3753, 0.3923, 0.9531], ["C", "2i", 0.3484, 0.814, 0.0421], ["C", "2i", 0.4345, 0.7116, 0.9908], ["C", "2i", 0.4467, 0.8108, 0.1478], ["H", "2i", 0.1302, 0.0514, 0.7726], ["H", "2i", 0.1375, 0.4834, 0.8019], ["H", "2i", 0.2005, 0.2797, 0.2585], ["H", "2i", 0.1977, 0.1268, 0.1418], ["H", "2i", 0.1262, 0.7397, 0.5386], ["H", "2i", 0.1696, 0.5646, 0.2612], ["H", "2i", 0.2021, 0.8968, -0.0005], ["H", "2i", 0.3004, 0.4712, 0.9932], ["H", "2i", 0.4145, 0.232, 0.6412], ["H", "2i", 0.4274, 0.3932, 0.4225], ["H", "2i", 0.3572, 0.7144, 0.9079], ["H", "2i", 0.3758, 0.8892, 0.1892], ["N", "2i", 0.3031, 0.3004, 0.6789], ["N", "2i", 0.5012, 0.0879, 0.5663]], "relaxed_in": "r²SCAN+rVV10", "starting_structure": "a measured one from the Crystallography Open Database"}, "values": {"refractive_index_at_long_wavelengths": 1.94, "electronic_permittivity": 3.78, "refractive_index_at_589_nm": 2.04, "refractive_index_at_589_nm_by_polarisation": {"at 27° from b": 1.89, "at 19° from a": 2.06, "at 29° from c": 2.15}, "birefringence_at_long_wavelengths": 0.226, "birefringence_at_589_nm": 0.262, "abbe_number": null, "onset_of_direct_absorption_at_1_per_μm_eV": 1.12, "onset_above_band_gap_eV": 0.01, "onset_of_direct_absorption_at_10_per_μm_eV": 3.22, "direct_absorption_at_589_nm_per_μm": 0.12, "efficiency_of_an_ideal_solar_cell_0.5_μm_thick_by_direct_absorption_percent": 11.5}, "ground_state": {"method": "r²SCAN+rVV10", "program": "dft", "energy_above_hull_meV_per_atom": 177, "magnetic_order": "none"}, "notes_on_the_results": {"notes": ["Every transition is moved up by 0.66 eV, which makes the least direct gap 1.10 eV, as in HSE06. That is also its band gap.", "The transition across r²SCAN+rVV10's least direct gap, at the zone-boundary point k = (0.5, 0.5, 0), is forbidden or nearly so: its Kane energy 2|p|²/m is under 0.01 eV. The first transition at that point whose mean Kane energy is 1 eV or more lies 2.58 eV higher.", "Some polarisation reaches 1 per μm at 1.10 eV, but from 1.55 to 2.34 eV none does, and only at 3.13 eV do they all. The first polarisation lies at 34° from c and the last at 54° from c, 42° apart. In between, the strongest absorption falls back to 0.00 per μm, at 1.68 eV.", "Up to 8 eV, the mean ε₂, smoothed by 0.1 eV, has 6 peaks, of which the lowest in energy and the most prominent are 0.33 at 1.4 eV, 7.3 at 3.8 eV, 5.0 at 4.9 eV and 4.3 at 5.8 eV.", "Light of 589 nm lies above the direct gap, so the index there is the real part of a complex one, which we haven't tested and which can change fast with the wavelength. The mean index rises by 0.1434 from 656 to 486 nm, for an Abbe number of 7.2, which doesn't count, since the crystal absorbs at or near those wavelengths.", "The mean indices, the absorption, its onsets and the efficiency are from n and k averaged over the three principal polarisations, whose permittivities are the eigenvalues of the complex tensor. The electronic permittivity is the mean of those eigenvalues in the static limit, and so needn't be the mean index squared. At 589 nm the three polarisations have indices of 1.89, 2.06 and 2.15, and coefficients 4πk/λ of 0.10, 0.09 and 0.18 per μm. The onsets that are given for single polarisations are for linear ones, which needn't be these. Where the polarisations differ much, a real film or powder can be far from their mean, depending on its grains' size and orientation.", "Sunlight (AM1.5G) offers 44.2 mA/cm² above the band gap of 1.10 eV, of which a film 500 nm thick on a mirror, with no reflection at its front, absorbs 15.9. With only the radiative loss of a perfect absorber with that gap, a film's efficiency would be 11.5%. That is as uncertain as the absorption near the edge.", "The shift exceeds the gap that it corrects, so the strength of the absorption near the edge is uncertain. Local fields, which are strong in a molecule or a molecular ion, would lower the index most along its bonds, and can halve the birefringence.", "A weaker band lies below the main absorption, and the onset at 1 per μm may be either's.", "The remaining notes are on the crystal's structure and ground state.", "Its volume ends 7% smaller than in the measured structure from which it began. The calculation leaves out thermal and zero-point expansion.", "In r²SCAN+rVV10, a gap as narrow as this crystal's is often half the real one, or less."]}, "run_times": {"this_property": ["HSE06 single point with band energies (58 atoms, 30 k-points, bands at 7 k-points): 54 s on 32 vCPUs (Intel Xeon).", "r²SCAN+rVV10 single point with independent-particle optics (58 atoms, 72 k-points, 36-point k-mesh for the optics, 218 bands, k·p interpolation between the k-points): 72 s on 16 vCPUs (Intel Xeon).", "r²SCAN+rVV10 single point with independent-particle optics (58 atoms, 72 k-points, 1 k-point for the optics, 64 empty bands): 57 s on 16 vCPUs (Intel Xeon).", "Together these used 63 vCPU-minutes."]}}